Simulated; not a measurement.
{"formula": "Tl2TcI4Br2", "space_group": "C2/m", "property": "electric field gradients and quadrupole couplings", "method": {"name": "r²SCAN+rVV10", "program": "dft", "known_error": "In our tests on 74 crystals, none a known magnet or with a U, 83 quadrupole couplings lay typically 10% from the measured ones, but small ones can be far off, and in four salts with nearly degenerate d orbitals Fe's Mössbauer splittings were mostly 1.6 to 3 times too large."}, "notes": ["The gradients are for atoms at rest. Vzz is the tensor's principal value of largest size. A coupling is the size of eQVzz/h, for the isotope's tabulated quadrupole moment Q (Stone, IAEA, INDC(NDS)-0833, 2021).", "Spin–orbit coupling is left out, which can move the gradients at and beside Tl and I. In our tests it moved some heavy elements' by next to nothing, and Bi's in Bi₂Se₃ by over half.", "We haven't compared a gradient at Tl with measurement, so the known error doesn't cover it.", "The gradients are those of the magnetic state, whose order, uneven filling of the orbitals or slight distortion can give a site a gradient or an asymmetry that the structure's symmetry forbids. Where it makes a site's atoms differ, the largest is given. An NQR line leaves out the hyperfine field of that order, which would split it.", "The remaining notes are on the crystal's structure and ground state.", "Without a U, the gap in r²SCAN+rVV10 of a compound with moments on an open d shell can be several times too narrow.", "With spin–orbit coupling a gap in r²SCAN+rVV10 is usually too narrow, so it needn't be nearer the real one than the gap without.", "r²SCAN+rVV10 can choose the wrong magnetic order, or give one to a crystal that really has none."], "values": {"sites": {"Tl": {"Vzz_1e21_V_per_m2": -5.11, "asymmetry": 0.54}, "Tc": {"Vzz_1e21_V_per_m2": -2.35, "asymmetry": 0.13, "isotope": "99Tc", "quadrupole_coupling_size_MHz": 7.32, "highest_NQR_line_MHz": 1.22}, "I": {"Vzz_1e21_V_per_m2": 41.0, "asymmetry": 0.18, "isotope": "127I", "quadrupole_coupling_size_MHz": 683, "highest_NQR_line_MHz": 203}, "Br": {"Vzz_1e21_V_per_m2": 29.0, "asymmetry": 0.07, "Vzz_axis": "towards a neighbouring Tc", "isotope": "79Br", "quadrupole_coupling_size_MHz": 216, "highest_NQR_line_MHz": 108}}}, "structure": {"cell": {"a": 12.617, "b": 7.814, "c": 7.967, "beta": 128.19}, "sites": [["Tl", "4i", 0.2493, 0, 0.7193], ["Tc", "2a", 0, 0, 0], ["I", "8j", 0.0337, 0.2455, 0.793], ["Br", "4i", 0.2487, 0, 0.2998]], "relaxed_in": "r²SCAN+rVV10", "starting_structure": "a calculated one from the Alexandria database"}, "ground_state": {"method": "r²SCAN+rVV10", "program": "dft", "energy_above_hull_meV_per_atom": 0, "magnetic_order": "antiferromagnetic"}, "notes_on_the_results": {"notes": ["By Löwdin's projections, Br's p orbital along the axis of Vzz holds 1.62 electrons, and the two across it 1.86 each on average. These counts move charge from anions to cations, so they compare only between sites with like neighbours, and to about 0.03 electron. In our tests such counts followed large changes of a gradient, but not always those of about 10%."]}, "run_times": {"this_property": ["r²SCAN+rVV10 single point with electric field gradients (18 atoms, 64 k-points, spin-polarised): 31 s on 16 vCPUs (AMD EPYC).", "r²SCAN+rVV10 single point (18 atoms, 64 k-points, spin-polarised): 30 s on 16 vCPUs (AMD EPYC).", "Together these used 16 vCPU-minutes."]}}